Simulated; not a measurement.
{"formula": "GdSb5O12", "space_group": "R-3m", "property": "relaxed structure and formation energy", "method": {"name": "r²SCAN", "program": "our DFT code", "known_error": "On oxides and halides in our tests, it missed measured formation enthalpies by 0.07 eV per atom and volumes by 1% on average. Its competing phases and elements may have used any of our builds. Put on one zero, their energies agreed within 0.13 meV per atom in nine of ten, but about one magnetic run in fifty ended in another state."}, "notes": ["A learned potential took the relaxation's first steps, and DFT finished it. No distortion of lower symmetry was looked for, except any that an order of spins or orbitals brings, so the crystal may be unstable against one.", "The values with spin–orbit coupling rest on a further run, with no atom moved and the spins started along c. All the others leave it out. In our tests on six compounds, our DFT code and VASP differed by 0.01 eV per atom on average in the coupling's effect on the formation energy.", "The hull is built from a list of measured and predicted phases of these elements, in the same method. Most of those were relaxed by a learned potential and then loosely by DFT, which in a few left the potential's cell as it was.", "A label such as Sb1 counts that element's sites, in the structure's order.", "The formation energy is relative to ferromagnetic hcp Gd, rhombohedral Sb and O₂ molecules.", "Our list of phases has no other structure of this formula, so none was compared.", "The gap in r²SCAN is typically 20 to 30% too narrow, by our tests.", "With spin–orbit coupling a gap in r²SCAN is usually too narrow, so it needn't be nearer the real one than the gap without.", "r²SCAN can choose the wrong magnetic order, or give one to a crystal that really has none."], "caution": "Some of these results are doubtful; see the notes after them.", "values": {"formation_energy_eV_per_atom": -1.836, "energy_above_hull_meV_per_atom": 21, "cohesive_energy_eV_per_atom": 4.66, "band_gap_eV": 3.79, "gap_is_direct": false, "least_direct_gap_eV": 3.85, "density_g_per_cm3": 6.46, "volume_Å3_per_atom": 13.67, "magnetic_order": "ferromagnetic", "kind_of_order_is_decided_in_this_method": false, "net_moment_μB_per_formula_unit": 7.0, "formation_energy_with_spin_orbit_eV_per_atom": -1.825, "band_gap_with_spin_orbit_eV": 3.68, "dimensions_of_bonding": 3, "is_polar": false, "nearest_neighbours_Å": {"Sb–O": 1.97, "Gd–O": 2.63}, "neighbours": {"Gd": "12 O (6 at 2.63 and 6 at 2.65 Å) [GdO₁₂ icosahedron]", "Sb1": "3 O at 1.98 Å [SbO₃ trigonal pyramid]", "Sb2": "6 O at 1.97 Å [SbO₆ octahedron, angles 82 to 98°]", "O1": "2 Sb at 1.97 Å (134° apart) and 1 Gd at 2.63 Å", "O2": "2 Sb at 1.97 and 1.98 Å (135° apart) and 1 Gd at 2.65 Å"}, "shortest_distances_of_other_pairs_Å": {"Gd–Sb": 3.41, "Sb–Sb": 3.64}, "lowest_mixture_of_other_formulas": [{"formula": "SbO2", "space_group": "C2/c", "share_of_atoms": 0.667, "formation_energy_eV_per_atom": -1.499, "structure_is_from": "the Materials Project"}, {"formula": "GdSbO4", "space_group": "P2_1/c", "share_of_atoms": 0.333, "formation_energy_eV_per_atom": -2.573, "structure_is_by_analogy": true}], "energy_above_that_mixture_meV_per_atom": 21}, "structure": {"cell": {"a": 7.28, "c": 16.088}, "sites": [["Gd", "3a", 0, 0, 0], ["Sb", "6c", 0, 0, 0.3526], ["Sb", "9d", 0.5, 0, 0.5], ["O", "18h", 0.124, 0.876, 0.1313], ["O", "18h", 0.1322, 0.8678, 0.7138]], "relaxed_in": "r²SCAN", "before_relaxation": {"source": "a guess, made by putting other elements into another crystal's structure, and relaxing or resizing it with learned potentials", "space_group": "R-3m", "cell": {"a": 7.241, "c": 16.259}, "sites": [["Gd", "3a", 0, 0, 0], ["Sb", "6c", 0, 0, 0.3519], ["Sb", "9d", 0.5, 0, 0.5], ["O", "18h", 0.1249, 0.8751, 0.1309], ["O", "18h", 0.1322, 0.8678, 0.7146]]}}, "notes_on_the_results": {"notes": ["The lowest orders that were compared lie within 1 meV per magnetic atom of each other, so in this method the crystal would order only below about 10 K, if at all, unless other pairs of spins couple more strongly.", "Through its 12 O, Gd shares faces with 6 Sb, and corners with 6 Sb. Through its 3 O, Sb1 shares corners with 3 Gd and 3 Sb (Sb–O–Sb 135°). Through its 6 O, Sb2 shares faces with 2 Gd, and corners with 6 Sb (Sb–O–Sb 134 to 135°).", "The relaxed crystal is itself among the listed phases, one built by analogy with a form of LaSb₅O₁₂.", "The magnetic order is undecided, since the lowest states are too close to rank with confidence.", "The band gap runs from the top of the valence bands at the zone-boundary point k = (0, 0.5, 1) in the majority spin to the bottom of the conduction bands at a point near k = (0.15, 0.3, 0.04) in the other. The least direct gap within one spin lies at the zone-boundary point k = (0, 0.5, 1). Here k is in the reciprocal axes of the conventional cell."]}, "run_times": {"relaxation_and_ground_state": ["The learned potential PET-OMat, first guess at the structure, which DFT may not use (18 atoms): 11 s on 4 vCPUs (AMD EPYC).", "Our DFT code, r²SCAN single point, 4 runs (spin-polarised): from 11 s (18 atoms, 50 k-points) to 22 s (36 atoms, 16 k-points, light settings) on 4 vCPUs (Intel Xeon), summing to 59 s.", "Our DFT code, r²SCAN single point, 5 runs (spin-polarised): from 8 s (18 atoms, 6×6×6 k-mesh) to 68 s (36 atoms, 108 k-points) on 16 vCPUs, summing to 1.9 min.", "Our DFT code, r²SCAN relaxation (18 atoms, 50 k-points, spin-polarised, 5 steps): 6 s on 16 vCPUs (AMD EPYC).", "Our DFT code, r²SCAN single point with band energies, 3 runs (18 atoms, 6×6×6 k-mesh, spin-polarised): from 11 s (bands at 29 k-points) to 30 s (bands at 33 k-points) on 16 vCPUs, summing to 61 s.", "Our DFT code, r²SCAN single point with band energies (18 atoms, 3×3×3 k-mesh, bands at 12 k-points, spin-polarised): 20 s on 4 vCPUs (Intel Xeon).", "Our DFT code, r²SCAN+SOC single point with band energies, 2 runs (18 atoms, 3×3×3 k-mesh): 20 s (bands at 12 k-points) and 20 s (with a search for the band edges over many further k-points) on 16 vCPUs (Intel Xeon).", "Together these used 64 vCPU-minutes."]}}